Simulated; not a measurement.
{"formula": "MnNb3Se8", "space_group": "P-6m2", "property": "Bader charges", "method": {"name": "r²SCAN+rVV10, with Bader's analysis of the density", "program": "our DFT code", "known_error": "In our tests on over 100 crystals, our DFT code's and VASP's mean charges of an element differed by 0.01 e in the median, and by about 0.3 e at most, in perchlorates, where our DFT code's match a calculation with all the electrons."}, "notes": ["Sites are numbered by element in the order of the structure's list, and are given only where an element's atoms differ by 0.05 e or more.", "A Bader charge is not an oxidation state: in a salt it's usually smaller, and in an alloy it also counts how the atoms share the space.", "Our own script averages the atoms' charges, and gives any maximum of the density on a bond between two like atoms of a non-metal or metalloid to those atoms.", "Electrons between the atoms, as in an electride, count as an atom's unless the density has a maximum there.", "The remaining notes are on the crystal's structure and ground state.", "Without a U, r²SCAN+rVV10 can turn an insulating sulfide or selenide with moments into a metal, as r²SCAN did GaV₄S₈ in our tests, though most such metals had no gap in HSE06 either.", "r²SCAN+rVV10 can give a metal moments that are too large, or that the real one lacks, and can choose the wrong order."], "caution": "The crystal's structure or ground state is in some doubt; see the notes after the results.", "values": {"mean_charges_e": {"Mn": 1.05, "Nb": 1.53, "Se": -0.7}, "charges_of_unlike_sites_e": {"Se1": -0.77, "Se2": -0.51, "Se3": -0.77, "Se4": -0.76}, "mean_basin_volumes_Å3": {"Mn": 10.7, "Nb": 13.9, "Se": 26.4}}, "structure": {"cell": {"a": 3.477, "c": 25.189}, "sites": [["Mn", "1a", 0, 0, 0], ["Nb", "1d", "1/3", "2/3", 0.5], ["Nb", "2g", 0, 0, 0.2435], ["Se", "2g", 0, 0, 0.4338], ["Se", "2h", "1/3", "2/3", 0.058], ["Se", "2i", "2/3", "1/3", 0.1776], ["Se", "2i", "2/3", "1/3", 0.3098]], "relaxed_in": "r²SCAN+rVV10", "starting_structure": "a calculated one, made by putting other elements into a structure from the Materials Project or the Crystallography Open Database and relaxing it with the learned potential PET-OMat"}, "ground_state": {"method": "r²SCAN+rVV10", "program": "our DFT code", "energy_above_hull_meV_per_atom": 32, "magnetic_order": "ferrimagnetic"}, "notes_on_the_results": {"notes": ["The remaining notes are on the crystal's structure and ground state.", "In its magnetic order, a distortion shifts atoms by up to 0.04 Å, which is averaged out in the structure that is given."]}, "run_times": {"this_property": ["Our DFT code, r²SCAN+rVV10 single point with Bader charges (48 atoms, 96 k-points, spin-polarised): 35 min on 16 vCPUs (AMD EPYC)."]}}